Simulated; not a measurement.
{"formula": "UIrPt4", "space_group": "F-43m", "property": "plasma frequency and Fermi velocity", "method": {"name": "r²SCAN", "program": "The DFT code and BoltzTraP2 26.3.1", "known_error": "In our tests on 28 metals, its plasma frequencies missed the measured ones by 13% in the median and were mostly too high, most of all in the magnets Fe and FeSn, at 1.7 and 2.6 times the measured."}, "notes": ["BoltzTraP2 interpolated the bands from 73 irreducible k-points. The sums over the Fermi surface are at 300 K, without spin–orbit coupling. The plasma frequency is Drude's, unscreened. All electrons are taken to have one mean free path λ, which isn't calculated. Correlations that make electrons heavier are left out.", "In reality an actinide's 5f bands are much changed by spin–orbit coupling and by correlation, which are left out, so these figures are only a rough guide wherever those bands reach the Fermi level.", "These are the figures of the magnetic order that is given, and can change much with that order.", "The remaining notes are on the crystal's structure and ground state.", "A partly filled 5f shell has several states in r²SCAN, and a calculation can end in one that is up to 0.1 eV per atom above the lowest, with another gap and another ranking of the magnetic orders. In our tests, r²SCAN's volumes for metals with moments on uranium ran from 4% too small to 7% too large.", "DFT can miss strong correlation in the 5f bands of uranium, so the real states at the Fermi level may be quite different.", "The magnetic orders were compared without spin–orbit coupling, which is strong on Ir, and can change which is lowest.", "r²SCAN can give a metal moments that are too large, or that the real one lacks, and can choose the wrong order."], "caution": "The crystal's structure or ground state is in some doubt; see the notes after the results.", "structure": {"cell": {"a": 7.441}, "sites": [["U", "4a", 0, 0, 0], ["Ir", "4c", 0.25, 0.25, 0.25], ["Pt", "16e", 0.6245, 0.6245, 0.6245]], "relaxed_in": "r²SCAN", "starting_structure": "a calculated one from the Materials Project"}, "values": {"plasma_frequency_eV": 3.33, "rms_fermi_velocity_1e5_m_per_s": 2.78, "resistivity_times_mean_free_path_1e-16_ohm_m2": 15.5, "spin_polarisation_of_current_percent": -46}, "ground_state": {"method": "r²SCAN", "program": "dft", "energy_above_hull_meV_per_atom": 207, "magnetic_order": "ferrimagnetic"}, "notes_on_the_results": {"notes": ["The mean plasma frequency is 1.73 eV for the majority spin and 2.84 eV for the minority spin, which add in squares. In these sums the two spins have 0.70 and 0.24 states per eV and atom, with root-mean-square velocities of 1.67 and 4.72 × 10⁵ m/s. With one relaxation time, the current's spin polarisation is 46%, in favour of the minority spin.", "The remaining notes are on the crystal's structure and ground state.", "The ground state's moments on uranium are the spins alone, without the orbital moments that spin–orbit coupling brings. The real moments on uranium, and their order, may be quite different, and in many such metals they vanish."]}, "run_times": {"this_property": ["r²SCAN single point with band energies, 2 runs (6 atoms, 1,024 k-points, spin-polarised): 77 s (bands at 35 k-points) and 82 s (bands at 73 k-points) on 4 vCPUs (AMD EPYC).", "r²SCAN single point with band energies (6 atoms, 1,024 k-points, bands at 320 k-points, spin-polarised): 51 s on 16 vCPUs (AMD EPYC).", "BoltzTraP2, band interpolation and Boltzmann transport, 2 runs (6 atoms): 8 s (13 bands, 35 irreducible k-points) and 8 s (14 bands, 73 irreducible k-points) on 4 vCPUs (AMD EPYC).", "Together these used 25 vCPU-minutes."]}}